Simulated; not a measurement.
{"formula": "Ba3(BO3)As", "space_group": "P6_3/mmc", "property": "Raman spectrum", "method": {"name": "harmonic modes at Γ, from force constants, Born charges and Raman tensors by perturbation theory in r²SCAN, with Placzek's formula for a powder's areas at 532 nm and 300 K, off resonance", "program": "The DFT code, with our own scripts for the modes, their symmetries and their areas", "known_error": "In our tests on 40 insulators, half of 110 measured Raman lines were met within 1.4%, and nine in ten within 7%; the line of largest area was the one that is measured strongest in 8 of 10 crystals (whose spectra we took from memory), and no efficiency was set against a measured one."}, "notes": ["Strongest means of largest area. Widths aren't calculated, and a narrow line may stand taller.", "Only a few kinds of bond are examined in naming a mode's motion, so it may also stretch others.", "The remaining notes are on the crystal's structure and ground state.", "The gap in r²SCAN is typically 20 to 30% too narrow, by our tests."], "caution": "Some of these results are doubtful; see the notes after them.", "values": {"lines_allowed_by_symmetry": 9, "strongest_line_cm-1": 128, "strongest_line_percent_of_area": 79, "strongest_line_efficiency_1e-9_per_cm_per_sr": 360, "total_efficiency_1e-9_per_cm_per_sr": 450, "lines": [{"frequency_cm-1": 47, "symmetry": "E2g", "area_percent_of_strongest": null, "kinetic_energy_and_motion": "Ba 86%"}, {"frequency_cm-1": 81, "symmetry": "E1g", "area_percent_of_strongest": "<1", "kinetic_energy_and_motion": "Ba 100%"}, {"frequency_cm-1": 107, "symmetry": "E2g", "area_percent_of_strongest": 14, "kinetic_energy_and_motion": "Ba 95%"}, {"frequency_cm-1": 128, "symmetry": "A1g", "area_percent_of_strongest": 100, "kinetic_energy_and_motion": "Ba 100%"}, {"frequency_cm-1": 179, "symmetry": "E1g", "area_percent_of_strongest": "<1", "kinetic_energy_and_motion": "O 100%; turns BO₃ groups"}, {"frequency_cm-1": 198, "symmetry": "E2g", "area_percent_of_strongest": 2, "kinetic_energy_and_motion": "O 68%, Ba 19%; shifts BO₃ groups"}, {"frequency_cm-1": 573, "symmetry": "E2g", "area_percent_of_strongest": "<1", "kinetic_energy_and_motion": "O 92%; bends BO₃ groups"}, {"frequency_cm-1": 904, "symmetry": "A1g", "area_percent_of_strongest": 10, "kinetic_energy_and_motion": "O 100%; stretches B–O symmetrically"}, {"frequency_cm-1": 1198, "symmetry": "E2g", "area_percent_of_strongest": "<1", "kinetic_energy_and_motion": "B 76%, O 24%; stretches B–O antisymmetrically"}], "optical_modes_by_where_symmetry_allows_them": {"Raman": "2A1g + 2E1g + 5E2g", "infrared": "4A2u + 5E1u", "neither Raman nor infrared": "A2g + 4B1g + B1u + 3B2u + 3E2u"}, "mean_electronic_permittivity": 4.82}, "structure": {"cell": {"a": 5.534, "c": 13.914}, "sites": [["Ba", "2b", 0, 0, 0.25], ["Ba", "4f", "1/3", "2/3", 0.6021], ["B", "2c", "1/3", "2/3", 0.25], ["As", "2a", 0, 0, 0], ["O", "6h", 0.4782, 0.9564, 0.25]], "relaxed_in": "r²SCAN", "starting_structure": "a measured one from the Crystallography Open Database"}, "ground_state": {"method": "r²SCAN", "program": "dft", "energy_above_hull_meV_per_atom": 0, "magnetic_order": "none"}, "notes_on_the_results": {"notes": ["Its lines under 50 cm⁻¹ aren't counted among the strongest, in the shares or in the efficiencies. They lie close to the laser's own line, and their areas go nearly as the inverse square of an unsure frequency. As calculated, and in percent of the strongest line above 50 cm⁻¹, the area is 40 at 47 cm⁻¹.", "In the vibration at 128 cm⁻¹, with the largest move of an atom taken as 0.1 Å, the first-order changes of length include 0.00 to +0.07 Å for Ba–O (2.74 to 2.77 Å long, and changing most at 2.74) and −0.04 to 0.00 Å for Ba–As (3.48 to 3.50 Å long).", "For the three strongest lines above 50 cm⁻¹, the sites with at least 15% of the kinetic energy are: Ba2 (100%) in the A1g line at 128 cm⁻¹; Ba2 (52%) and Ba1 (44%) in the E2g line at 107 cm⁻¹; O (100%) in the A1g line at 904 cm⁻¹. An element's sites are numbered in the structure's order.", "With a least direct gap of only 2.03 eV in r²SCAN, the Raman strengths are rough, and in our test a gap of 1.2 eV gave ZnO the wrong strongest line. They grow fast as a gap narrows, so any error in the gap shows in them, and a laser of 2.33 eV that is near the real gap, or above it, gives other strengths, by resonance.", "A separate calculation of its harmonic spectrum, by frozen waves, found no imaginary mode at its own wavevectors."]}, "run_times": {"this_property": ["r²SCAN DFPT Γ-point phonons, permittivity and Born charges with their ground state (16 atoms, 50 k-points, further k-points of its own for the field's response): 59 s on 16 vCPUs (AMD EPYC).", "r²SCAN DFPT Raman tensors and χ⁽²⁾ with their ground state (16 atoms, 32 k-points, 256-point k-mesh for the density and further k-points of its own for the field's response): 3.2 min on 16 vCPUs (AMD EPYC).", "Together these used 67 vCPU-minutes."]}}